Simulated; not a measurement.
{"material": "amorphous As₂₉S₇₁", "family": "infrared chalcogenide glasses", "design": {"base": "S", "second": "As", "second_percent": 29, "third": null, "third_percent": 0, "fourth": null, "fourth_percent": 0}, "nominal_atomic_percent": {"As": 29.0, "S": 71.0}, "method": "One cell of this glass, which learned potentials quenched from the melt and DFT then relaxed. One cell's values scatter about the glass's. The melts were cooled under a load, which was chosen to bring six trial glasses near their measured densities. So fast a quench leaves more disorder than a real glass has, and the composition may really crystallise or unmix. VASP then calculated the cells in r²SCAN+rVV10 at one k-point, without spin. A learned potential proposes how the ions follow a strain or a field, and directions in which it slides are pinned. That can leave one cell's modulus a fifth too high. The moduli are Voigt's averages, an upper bound. Neighbours are counted within 0.4 Å of the sum of their covalent radii but not across four-membered rings, and their means are over the atoms. The mean bond length averages each kind of bond's median. The formation energy is from the elements' crystals and molecules, with no correction. The electrons' responses are plain r²SCAN's. The spectrum is of independent electrons on a finer mesh, with the empty bands raised by HSE06's shift. Tauc's line is fitted where α is 100,000 to 400,000 per cm. The index is at 1550 nm, from that spectrum alone. The index leaves out the defects' absorption, below the Tauc gap or under 0.25 eV in r²SCAN. A nearly gapless cell's index can be a fifth from the others'.", "check_against_measurements": {"summary": "Against measurements on chalcogenide films and glasses, this method's mean error, and its root-mean-square error in a change, were: density 3% low and 4% (32 cases, and 1 with no value); Young's modulus 14% low and 20% (32 cases); index 7% high and 11% (18 cases); dielectric constant κ 4% high and 24% (8 cases, and 2 with no value); Tauc gap 22% low and 29% (27 cases). Over amorphous materials of all sorts, they were 1% high and 2% for 50 bond lengths, and 1% high and 13% for 53 coordination numbers. Between like materials the Tauc gap did no better than predicting no change. There were too few cases to judge dielectric constant κ. No formation energy or thermal conductivity was compared.", "properties": {"density": {"bar": "met", "least_change_taken_as_resolved": "10%"}, "Young's modulus": {"bar": "missed, with an error in a change of 20%, against a bar of 13% and 44% for predicting no change", "least_change_taken_as_resolved": "22%"}, "refractive index": {"bar": "missed, with an error in a change of 11%, against a bar of 3.5% and 22% for predicting no change", "least_change_taken_as_resolved": "13%"}, "mean bond length": {"bar": "missed, with an error in a change of 2.7% among films, against a bar of 2% and 22% for predicting no change", "least_change_taken_as_resolved": "4%"}, "mean coordination number": {"bar": "missed, with an error in a change of 13% (15% among films), against a bar of 10% and 69% for predicting no change", "least_change_taken_as_resolved": "17%"}}, "failed": {"Tauc gap, between like materials": "an error in a change of 29%, against a bar of 9% and 24% for predicting no change"}}, "atoms_in_the_cell": {"As": 30, "S": 73}, "density_g_per_cm3": 2.789, "youngs_modulus_gpa": 12.969, "mean_coordination": 2.291, "mean_bond_length_angstrom": 2.228, "formation_energy_ev_per_atom": -0.018, "refractive_index": 2.314, "tauc_gap_ev": 2.262, "bulk_modulus_gpa": 10.936, "shear_modulus_gpa": 4.979, "hse06_gap_between_levels_at_gamma_ev": 0.409, "failures": ["It gave no response to a field. Its gap in r²SCAN is under 0.25 eV, which is too narrow for a finite field."], "structure_from_the_learned_potential": {"cubic_cell_side_angstrom": 13.834, "positions_angstrom": {"As": [[1.073, 9.104, 11.781], [4.624, 12.556, 7.552], [9.915, 6.647, 6.385], [1.851, 4.146, 11.331], [12.276, 12.621, 11.978], [9.533, 10.088, 5.325], [13.781, 12.097, 1.712], [6.183, 9.284, 6.786], [11.009, 3.596, 0.581], [13.462, 8.282, 9.005], [3.701, 6.076, 1.831], [12.327, 5.576, 2.679], [4.147, 3.081, 3.575], [13.3, 2.412, 12.186], [13.145, 8.414, 1.641], [4.617, 11.439, 4.555], [2.251, 7.071, 6.862], [6.668, 9.169, 2.895], [4.947, 6.129, 12.11], [10.624, 6.185, 10.84], [11.956, 13.035, 8.58], [6.318, 0.705, 9.288], [6.446, 5.479, 3.66], [8.474, 11.776, 9.079], [6.078, 7.527, 9.368], [4.27, 9.641, 12.773], [9.837, 8.98, 1.83], [5.545, 12.574, 0.221], [13.271, 0.585, 5.587], [9.128, 3.194, 9.234]], "S": [[9.952, 10.822, 10.557], [3.08, 6.486, 13.258], [1.467, 13.168, 3.071], [3.496, 3.829, 1.543], [0.679, 7.143, 10.639], [8.761, 7.966, 4.934], [0.161, 6.347, 1.337], [11.923, 7.635, 5.881], [6.348, 3.584, 7.139], [7.433, 1.41, 0.482], [8.702, 5.337, 11.822], [5.968, 6.268, 1.518], [5.823, 11.229, 12.272], [1.409, 2.978, 13.201], [9.517, 7.712, 9.474], [5.948, 8.166, 12.304], [6.573, 13.638, 7.177], [11.39, 9.491, 6.561], [1.318, 8.958, 7.607], [12.626, 3.4, 2.194], [6.387, 3.213, 3.427], [10.462, 5.664, 1.31], [1.244, 6.884, 4.792], [1.085, 4.845, 4.809], [0.474, 12.501, 6.3], [10.456, 10.572, 3.318], [0.942, 5.417, 7.907], [3.021, 9.86, 10.881], [5.956, 7.081, 7.1], [5.432, 9.676, 8.896], [9.027, 2.013, 6.018], [4.313, 9.396, 5.474], [3.655, 10.949, 2.579], [1.669, 13.444, 7.656], [7.742, 13.243, 0.219], [0.306, 2.946, 10.156], [13.622, 4.618, 6.382], [6.718, 11.276, 3.79], [10.659, 0.651, 3.461], [8.827, 0.829, 4.237], [1.116, 9.611, 1.695], [7.836, 9.698, 1.045], [1.055, 11.79, 13.519], [9.932, 12.652, 7.586], [3.266, 0.306, 6.59], [8.835, 3.341, 11.485], [2.62, 0.522, 1.77], [4.349, 0.789, 2.777], [12.189, 4.369, 12.637], [11.383, 13.772, 13.792], [9.876, 4.998, 4.767], [11.432, 0.294, 10.515], [11.737, 13.099, 4.547], [8.949, 9.083, 10.901], [10.893, 10.077, 0.134], [4.56, 13.158, 9.72], [4.159, 6.504, 9.978], [13.648, 10.207, 10.221], [4.391, 4.021, 7.556], [8.013, 13.552, 10.401], [12.993, 0.435, 1.092], [10.85, 4.673, 9.173], [3.587, 2.602, 8.821], [4.383, 5.736, 4.385], [12.337, 1.179, 7.56], [0.592, 13.302, 12.181], [4.653, 0.642, 13.072], [3.833, 3.041, 10.788], [12.147, 8.568, 13.37], [10.532, 3.301, 5.731], [6.294, 1.823, 12.658], [7.627, 4.689, 8.371], [4.555, 9.176, 2.048]]}}, "structure_relaxed_by_dft": {"cubic_cell_side_angstrom": 13.979, "positions_angstrom": {"As": [[1.133, 9.107, 11.814], [4.607, 12.634, 7.724], [10.13, 6.761, 6.32], [1.873, 4.129, 11.432], [12.344, 12.829, 12.001], [9.567, 10.164, 5.495], [13.832, 12.197, 1.621], [6.353, 9.247, 6.918], [11.189, 3.756, 0.542], [13.602, 8.379, 9.046], [3.711, 6.063, 1.624], [12.532, 5.715, 2.65], [4.534, 3.327, 3.566], [13.45, 2.479, 12.379], [13.212, 8.613, 1.771], [4.743, 11.484, 4.809], [2.24, 7.136, 6.995], [6.688, 9.287, 2.943], [5.035, 6.127, 12.183], [10.627, 6.251, 10.896], [12.054, 13.271, 8.663], [6.388, 0.58, 9.501], [6.633, 5.682, 3.501], [8.643, 11.853, 9.087], [6.144, 7.427, 9.493], [4.313, 9.684, 12.818], [9.924, 9.236, 1.967], [5.292, 12.599, 0.139], [13.43, 0.619, 5.684], [9.248, 3.164, 9.358]], "S": [[10.255, 10.892, 10.416], [3.13, 6.451, 13.39], [1.173, 13.574, 2.955], [3.686, 3.789, 1.519], [0.737, 7.186, 10.602], [8.886, 8.076, 4.905], [0.195, 6.634, 1.313], [12.093, 7.798, 5.766], [6.457, 3.455, 7.302], [7.317, 1.295, 0.447], [8.715, 5.339, 11.858], [5.96, 6.455, 1.423], [5.887, 11.268, 12.397], [1.426, 3.077, 13.382], [9.411, 7.801, 9.655], [6.004, 8.185, 12.367], [6.602, 13.679, 7.366], [11.459, 9.522, 6.655], [1.302, 9.077, 7.629], [12.841, 3.542, 2.133], [6.771, 3.446, 3.152], [10.68, 5.835, 1.268], [1.386, 7.028, 4.854], [1.21, 4.994, 4.757], [0.461, 12.656, 6.392], [10.382, 10.854, 3.47], [0.89, 5.418, 7.89], [3.071, 9.914, 10.935], [6.086, 7.041, 7.204], [5.763, 9.644, 9.067], [9.188, 2.129, 6.114], [4.435, 9.415, 5.661], [3.763, 11.143, 2.783], [1.648, 13.545, 7.8], [7.497, 13.25, 0.468], [0.366, 2.822, 10.322], [13.813, 4.723, 6.261], [6.81, 11.342, 3.931], [10.794, 0.693, 3.564], [8.989, 0.864, 4.393], [0.972, 9.974, 1.905], [7.897, 9.848, 1.118], [0.927, 11.923, 13.596], [10.031, 12.934, 7.657], [3.276, 0.282, 6.788], [8.913, 3.345, 11.598], [2.632, 0.487, 1.818], [4.267, 0.492, 2.905], [12.37, 4.493, 12.727], [11.271, 13.89, 13.8], [10.01, 5.09, 4.748], [11.559, 0.42, 10.587], [11.912, 13.275, 4.625], [9.218, 9.265, 11.086], [11.041, 10.421, 0.311], [4.586, 13.211, 9.898], [4.135, 6.525, 10.118], [13.779, 10.242, 10.357], [4.536, 3.982, 7.755], [8.118, 13.513, 10.54], [12.794, 0.446, 0.997], [10.941, 4.683, 9.302], [3.704, 2.57, 9.013], [4.602, 5.5, 4.459], [12.483, 1.253, 7.629], [0.511, 13.517, 12.365], [4.551, 0.57, 13.201], [3.891, 3.054, 10.983], [12.288, 8.934, 13.659], [10.682, 3.405, 5.777], [6.279, 1.608, 12.699], [7.804, 4.635, 8.371], [4.507, 9.359, 2.191]]}}, "run_times": ["melt and quench on a learned NEP in LAMMPS, and an anneal on PET-MAD-S 1.6, 6 runs (97 to 103 atoms): 1,153 to 1,318 s each on 4 vCPUs (AMD EPYC).", "r²SCAN+rVV10 relaxation in VASP, 6 runs (97 to 103 atoms): 674 to 6,137 s each on 16 vCPUs (AMD EPYC, Intel Xeon).", "r²SCAN response to a field in VASP, 3 runs (97 to 103 atoms): 1,452 to 2,047 s each on 16 vCPUs (AMD EPYC).", "r²SCAN+rVV10 force constants in VASP, 2 runs (97 to 103 atoms): 491 to 764 s each on 16 vCPUs (AMD EPYC).", "r²SCAN+rVV10 elastic constants in VASP, 5 runs (97 to 103 atoms): 737 to 6,414 s each on 16 vCPUs (AMD EPYC, Intel Xeon).", "HSE06 levels in VASP, 4 runs (97 to 103 atoms): 135 to 244 s each on 16 vCPUs (AMD EPYC).", "r²SCAN optical spectrum in VASP, 4 runs (97 to 103 atoms): 376 to 727 s each on 16 vCPUs (AMD EPYC, Intel Xeon).", "r²SCAN response to a field in VASP, with no result: 79 s on 16 vCPUs (AMD EPYC).", "r²SCAN+rVV10 force constants in VASP, with no result: 205 s on 16 vCPUs (AMD EPYC).", "r²SCAN+rVV10 elastic constants in VASP, with no result: 618 s on 16 vCPUs (AMD EPYC)."]}